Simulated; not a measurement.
{"formula": "CrF4", "space_group": "C2/c", "property": "altermagnetism and spin splitting", "method": {"name": "r²SCAN+U+rVV10 (U = 1 eV on Cr)", "program": "dft", "known_error": "Its classing of a given order agreed with a second analysis for all 137 antiferromagnets in our tests, and r²SCAN overstated the largest splitting by 40% in the one metal that we set against photoemission (Yang et al., arXiv:2405.12575)."}, "notes": ["These values belong to the calculated collinear order, which may well not be the real one, and another order would have others.", "A mean splitting is over a k-mesh with points where symmetry allows no splitting, which in our tests made it typically 5% too low, and can hide most of a small one.", "The remaining notes are on the crystal's structure and ground state.", "In our tests on five chlorides and bromides, the gap in r²SCAN with a U was up to 1.5 eV too narrow. We have tested no fluoride, whose gap may be several eV too narrow.", "r²SCAN+U+rVV10 can choose the wrong magnetic order, or give one to a crystal that really has none."], "values": {"is_altermagnet": true, "largest_spin_moment_within_a_sphere_μB": 1.55, "wave_type": "d", "mean_splitting_in_the_top_1_eV_of_filled_states_eV": 0.007, "mean_splitting_in_the_bottom_1_eV_of_empty_states_eV": 0.012, "largest_splitting_in_those_filled_states_eV": 0.048, "is_clearly_below_other_sorts_of_order": false, "best_other_order_less_best_altermagnet_meV_per_magnetic_atom": null}, "structure": {"cell": {"a": 14.182, "b": 9.485, "c": 7.118, "beta": 102.51}, "sites": [["Cr", "8f", 0.0028, 0.2398, 0.4971], ["Cr", "8f", 0.1913, 0.4978, 0.6156], ["F", "4e", 0, 0.3174, 0.25], ["F", "4e", 0, 0.8222, 0.25], ["F", "8f", 0.0664, 0.1008, 0.103], ["F", "8f", 0.0669, 0.4106, 0.6058], ["F", "8f", 0.109, 0.3503, -0.0011], ["F", "8f", 0.1143, 0.1683, 0.5101], ["F", "8f", 0.1855, 0.4298, 0.3617], ["F", "8f", 0.2098, 0.0976, 0.8906], ["F", "8f", 0.2443, 0.346, 0.7133]], "relaxed_in": "r²SCAN+U+rVV10 (U = 1 eV on Cr)", "starting_structure": "a measured one from the Crystallography Open Database"}, "ground_state": {"method": "r²SCAN+U+rVV10", "program": "dft", "energy_above_hull_meV_per_atom": 0, "magnetic_order": "antiferromagnetic"}, "notes_on_the_results": {"notes": ["In the calculated order, spins are opposed in all of the Cr1–Cr1 pairs at 3.50 Å and in all of the Cr2–Cr2 pairs at 3.56 Å. An element's sites are numbered as they come in the structure. The real crystal's pattern can be another.", "It is an altermagnet, of d-wave type. No translation or inversion takes one spin's atoms to the other's, but a twofold rotation does. So the two spins' bands are split, with a sign that changes across two surfaces through Γ. Of the orders that were searched, the best that isn't an altermagnet came out no higher than it. That compares the best order of each sort on the structure and k-points of the search's rougher runs, and so leaves out what each gains by relaxing.", "The splittings leave out spin–orbit coupling, and are between each band and the same band of the other spin at its k-point. The largest splitting found in the top 1 eV of the filled states is 0.048 eV, between −0.29 and −0.24 eV from the valence top, at the zone-boundary point k = (0.5, 0.5, 0). Bands are paired in order of energy, which understates a splitting where they cross. Here k is in the reciprocal axes of the conventional cell.", "The remaining notes are on the crystal's structure and ground state.", "Its volume ends 6% smaller than in the measured structure from which it began. The calculation leaves out thermal and zero-point expansion."]}}